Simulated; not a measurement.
{"formula": "La2Ir3ZnSb4", "space_group": "P-4m2", "property": "electric field gradients and quadrupole couplings", "method": {"name": "r²SCAN", "program": "dft", "known_error": "These runs use's own PAW data, which differ from the ground state's."}, "notes": ["The gradients are for atoms at rest. Vzz is the tensor's principal value of largest size. A coupling is the size of eQVzz/h, for the isotope's tabulated quadrupole moment Q (Stone, IAEA, INDC(NDS)-0833, 2021). A site's number counts its element's sites in the structure's order.", "Spin–orbit coupling is left out, which can move the gradients at and beside Ir and Sb. In our tests it moved some heavy elements' by next to nothing, and Bi's in Bi₂Se₃ by over half."], "caution": "Some of these results are doubtful; see the notes after them.", "values": {"sites": {"La": {"Vzz_1e21_V_per_m2": -3.44, "asymmetry": 0.17, "isotope": "139La", "quadrupole_coupling_size_MHz": 17.1, "highest_NQR_line_MHz": 3.66}, "Ir1": {"Vzz_1e21_V_per_m2": -12.7, "asymmetry": 0.0, "Vzz_axis": "along c", "isotope": "191Ir", "quadrupole_coupling_size_MHz": 251, "highest_NQR_line_MHz": 125}, "Ir2": {"Vzz_1e21_V_per_m2": -8.57, "asymmetry": 0.1, "Vzz_axis": "along c (towards a neighbouring Sb)", "isotope": "191Ir", "quadrupole_coupling_size_MHz": 169, "highest_NQR_line_MHz": 84.7}, "Zn": {"Vzz_1e21_V_per_m2": -3.49, "asymmetry": 0.0, "isotope": "67Zn", "quadrupole_coupling_size_MHz": 10.3, "highest_NQR_line_MHz": 3.09}, "Sb1": {"Vzz_1e21_V_per_m2": -10.4, "asymmetry": 0.0, "isotope": "121Sb", "quadrupole_coupling_size_MHz": 136, "highest_NQR_line_MHz": 40.9}, "Sb2": {"Vzz_1e21_V_per_m2": -12.3, "asymmetry": 0.0, "isotope": "121Sb", "quadrupole_coupling_size_MHz": 162, "highest_NQR_line_MHz": 48.5}, "Sb3": {"Vzz_1e21_V_per_m2": 8.54, "asymmetry": 0.21, "isotope": "121Sb", "quadrupole_coupling_size_MHz": 112, "highest_NQR_line_MHz": 33.4}}}, "structure": {"cell": {"a": 4.612, "c": 10.467}, "sites": [["La", "2g", 0, 0.5, 0.248], ["Ir", "1a", 0, 0, 0], ["Ir", "2g", 0, 0.5, 0.6186], ["Zn", "1b", 0.5, 0.5, 0], ["Sb", "1c", 0.5, 0.5, 0.5], ["Sb", "1d", 0, 0, 0.5], ["Sb", "2g", 0, 0.5, 0.867]], "relaxed_in": "r²SCAN", "starting_structure": "a calculated one from the Alexandria database"}, "ground_state": {"method": "r²SCAN", "program": "dft", "energy_above_hull_meV_per_atom": 89, "magnetic_order": "none"}, "notes_on_the_results": {"notes": ["By Löwdin's projections in the DFT code, Ir1's d orbitals hold 8.35 electrons, and dxy + dx²−y² − (dxz + dyz)/2 − dz² is +0.05, with z along the axis of Vzz; Ir2's d orbitals hold 8.25 electrons, and dxy + dx²−y² − (dxz + dyz)/2 − dz² is −0.12, with z along the axis of Vzz. These counts move charge from anions to cations, so they compare only between sites with like neighbours, and to about 0.03 electron. A positive imbalance makes Vzz more positive, but uneven p orbitals, which aren't counted, often outweigh it.", "The gradient at Ir1 and Ir2 is less sure than the known error says.", "At La, Zn, Sb1, Sb2 and Sb3, a coarser mesh of k-points may change the gradient by up to a quarter, or by 0.04 × 10²¹ V/m² where it is small."]}, "run_times": {"this_property": ["r²SCAN single point with electric field gradients (10 atoms, 1,800 k-points): 1.9 min on 4 vCPUs (Intel Xeon).", "r²SCAN single point with electric field gradients on a coarser k-mesh as a check (10 atoms, 800 k-points): 2.1 min on 4 vCPUs (Intel Xeon).", "r²SCAN single point (10 atoms, 384 k-points): 42 s on 4 vCPUs (AMD EPYC).", "Together these used 19 vCPU-minutes."]}}